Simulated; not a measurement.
{"formula": "W5O11(PO4)2", "space_group": "P2_1", "property": "plasma frequency and Fermi velocity", "method": {"name": "r²SCAN+U (U = 3 eV on W)", "program": "The DFT code and BoltzTraP2 26.3.1", "known_error": "In our tests on 28 metals, its plasma frequencies missed the measured ones by 13% in the median and were mostly too high, most of all in the magnets Fe and FeSn, at 1.7 and 2.6 times the measured."}, "notes": ["BoltzTraP2 interpolated the bands from 232 irreducible k-points. The sums over the Fermi surface are at 300 K, without spin–orbit coupling. The plasma frequency is Drude's, unscreened. All electrons are taken to have one mean free path λ, which isn't calculated. Correlations that make electrons heavier are left out.", "These figures depend on the U, and this method can leave a real Mott insulator metallic.", "These are the figures of the magnetic order that is given, and can change much with that order.", "The remaining notes are on the crystal's structure and ground state.", "The magnetic orders were compared without spin–orbit coupling, which is strong on W, and can change which is lowest.", "r²SCAN+U can choose the wrong magnetic order, or give one to a crystal that really has none.", "A U can give moments to a compound with one d electron that really has none, as it does the metal SrVO₃, and VO₂, whose ions really pair."], "caution": "Some of these results are doubtful; see the notes after them.", "values": {"plasma_frequency_eV": 2.38, "rms_fermi_velocity_1e5_m_per_s": 6.95, "resistivity_times_mean_free_path_1e-16_ohm_m2": 61.6, "lowest_plasma_frequency_eV": 0.03, "highest_plasma_frequency_eV": 3.08, "resistivity_times_mean_free_path_along_best_axis_1e-16_ohm_m2": 36.5, "resistivity_times_mean_free_path_along_worst_axis_1e-16_ohm_m2": null, "spin_polarisation_of_current_percent": -2}, "structure": {"cell": {"a": 6.596, "b": 5.308, "c": 20.656, "beta": 96.08}, "sites": [["W", "2a", 0.0277, 0, 0.1112], ["W", "2a", 0.0397, 0.4858, 0.6084], ["W", "2a", 0.3222, 0.9972, 0.9647], ["W", "2a", 0.3505, 0.9841, 0.5376], ["W", "2a", 0.3888, 0.497, 0.1834], ["P", "2a", 0.2477, 0.4752, 0.3407], ["P", "2a", 0.2891, 0.5072, 0.765], ["O", "2a", 0.1129, 0.4986, 0.8077], ["O", "2a", 0.1123, 0.6901, 0.3595], ["O", "2a", 0.1227, 0.7766, 0.9194], ["O", "2a", 0.1477, 0.2189, 0.3489], ["O", "2a", 0.1468, 0.9872, 0.4652], ["O", "2a", 0.1624, 0.2766, 0.9277], ["O", "2a", 0.1774, 0.9989, 0.0399], ["O", "2a", 0.1794, 0.7585, 0.5827], ["O", "2a", 0.1951, 0.7202, 0.15], ["O", "2a", 0.2022, 0.4758, 0.6939], ["O", "2a", 0.2126, 0.2641, 0.5745], ["O", "2a", 0.2323, 0.2246, 0.1584], ["O", "2a", 0.2817, 0.5072, 0.2693], ["O", "2a", 0.3967, 0.7621, 0.772], ["O", "2a", 0.4367, 0.2908, 0.7823], ["O", "2a", 0.4533, 0.4846, 0.3824], ["O", "2a", 0.47, 0.9953, 0.8873], ["O", "2a", 0.4792, 0.719, 0.9959], ["O", "2a", 0.4834, 0.7081, 0.5038]], "relaxed_in": "r²SCAN+U (U = 3 eV on W)", "starting_structure": "a measured one from the Crystallography Open Database"}, "ground_state": {"method": "r²SCAN+U", "program": "dft", "energy_above_hull_meV_per_atom": 0, "magnetic_order": "ferrimagnetic", "kind_of_order_is_decided_in_this_method": false}, "notes_on_the_results": {"notes": ["The plasma frequency is 3.08 eV along b, 2.76 along a and 0.03 normal to the ab plane, with a root mean square of 2.38.", "The resistivity times λ is 36.5 × 10⁻¹⁶ Ω m² along b, 47.0 along a and over 100000 normal to the ab plane, with a harmonic mean of 61.6. A product of over 999 isn't given as a value, since it is only rough, and the k-mesh's noise can make it far too low.", "The mean plasma frequency is 1.67 eV for the majority spin and 1.70 eV for the minority spin, which add in squares. In these sums the two spins have 0.04 and 0.03 states per eV and atom, with root-mean-square velocities of 6.39 and 7.66 × 10⁵ m/s. With one relaxation time, the current's spin polarisation is 2%, in favour of the minority spin.", "A plasma frequency under 0.2 eV may be mostly the k-mesh's noise.", "The remaining notes are on the crystal's structure and ground state.", "The magnetic order is undecided, since the lowest states are too close to rank with confidence.", "The ground state's Fermi level lies about 1.0 eV above a gap of about 1.3 eV, with 4 electrons between them for every 52 atoms.", "The crystal comes out as a metal with its U, which suits insulators: a U favours moments, and an order of charges or orbitals that would open a gap can be missed."]}, "run_times": {"this_property": ["r²SCAN+U single point with band energies, 5 runs (52 atoms, 120 k-points, spin-polarised): from 2.4 min (bands at 39 k-points) to 12 min (bands at 320 k-points) on 16 vCPUs (AMD EPYC), summing to 35 min.", "BoltzTraP2, band interpolation and Boltzmann transport, 3 runs (52 atoms, 11 bands): from 5 s (39 irreducible k-points) to 6 s (232 irreducible k-points) on 4 vCPUs (AMD EPYC), summing to 16 s.", "Together these used 9.4 vCPU-hours."]}}